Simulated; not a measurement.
{"series": "Core levels after a step on hydroxylated monoclinic HfO₂(-111), with 2.3 terminal OH and 2.3 bridging OH per nm²: a precursor of Mo binds at O–H and loses Cl as HCl", "what_changes": "the rest of the precursor", "about": "These values are gathered from the members' own records, and the series may have further members that aren't given here. A pair of members is compared in the methods that have both. The methods disagree on it if two put it in opposite orders, each by more than any stated margin, and it's otherwise too close to tell if one is within that margin. Signs are counted likewise. A percentage is null where the mean size is within the margin. Agreement between methods doesn't show that they're right.", "quantities": [{"quantity": "Mo 3d5/2 binding energy from the clean face's vacuum level, in eV", "methods_and_checks": ["Plane-wave PAW DFT in VASP 6.6.1, as the difference of total energies with and without a core hole, corrected on a surface for the hole's periodic images. Each functional takes the same structure, which r²SCAN+rVV10 in our DFT code relaxed, mostly from a learned potential's proposal. Each element's binding energies are tied to one measured line, so the functionals' agreement on their size shows little, and it's their changes between members that test them. The runs have a frozen core, and on our test molecules r²SCAN's 2p shifts of Al, Si, P and S were on average 6 to 7% larger than all-electron PySCF's, by up to 0.6 eV, and some metals' were off by as large a share or more. A small shift whose initial- and final-state parts nearly cancel can be off by a larger one. A member with unlike atoms of an element gives the sort that its note names. Unless the quantity names an element, that atom can be of another element from one member to the next, as the one that binds comes first. Outside metals each face has its own zero, its vacuum level, so a change of binding energy between faces includes that of their potentials, and spectra wouldn't show it as it stands. Members can differ in their site and coverage, and their own records have the known errors."], "members": [{"member": "MoCl₅", "note": "3d5/2 of Mo in Cl4Mo, bonded to 4 Cl, and to 2 O of the surface; its own record has a doubt; its sort is unchecked against measurements", "r²SCAN": 237.02, "HSE06": 237.74, "PBEsol": 236.48}, {"member": "MoOCl₄", "note": "3d5/2 of Mo in Cl3MoO, bonded to O and 3 Cl, and to 2 O of the surface; its own record has a doubt; its sort is unchecked against measurements. Its energy was slow to settle, probably as electrons drifted into a level that the hole pulls down, so every functional's value may include some or all of that transfer.", "r²SCAN": 237.51, "HSE06": 238.29, "PBEsol": 236.97}, {"member": "MoO₂Cl₂", "note": "3d5/2 of Mo in ClMoO2, bonded to 2 O and Cl, and to 2 O of the surface; its own record has a doubt; its sort is unchecked against measurements. Its energy was slow to settle, probably as electrons drifted into a level that the hole pulls down, so every functional's value may include some or all of that transfer.", "r²SCAN": 237.81, "HSE06": 238.67, "PBEsol": 237.27}], "agreement": {"margin": 0.1, "all methods": {"on_each_member's_sign": {"agree": 3, "disagree": 0}, "on_each_pair's_order": {"agree": 3, "disagree": 0}}, "HSE06 against r²SCAN": {"on_each_member's_sign": {"agree": 3, "disagree": 0}, "on_each_pair's_order": {"agree": 3, "disagree": 0}, "mean_difference": 0.787, "mean_absolute_difference_as_percent_of_the_mean_size": 0.3, "mean_absolute_difference_in_changes_between_members_as_percent_of_their_mean_size": 17.7}, "PBEsol against r²SCAN": {"on_each_member's_sign": {"agree": 3, "disagree": 0}, "on_each_pair's_order": {"agree": 3, "disagree": 0}, "mean_difference": -0.54, "mean_absolute_difference_as_percent_of_the_mean_size": 0.2, "mean_absolute_difference_in_changes_between_members_as_percent_of_their_mean_size": 0.0}}}, {"quantity": "Cl 2p3/2 binding energy from the clean face's vacuum level, in eV", "methods_and_checks": ["Plane-wave PAW DFT in VASP 6.6.1, as the difference of total energies with and without a core hole, corrected on a surface for the hole's periodic images. Each functional takes the same structure, which r²SCAN+rVV10 in our DFT code relaxed, mostly from a learned potential's proposal. Each element's binding energies are tied to one measured line, so the functionals' agreement on their size shows little, and it's their changes between members that test them. The runs have a frozen core, and on our test molecules r²SCAN's 2p shifts of Al, Si, P and S were on average 6 to 7% larger than all-electron PySCF's, by up to 0.6 eV, and some metals' were off by as large a share or more. A small shift whose initial- and final-state parts nearly cancel can be off by a larger one. A member with unlike atoms of an element gives the sort that its note names. Unless the quantity names an element, that atom can be of another element from one member to the next, as the one that binds comes first. Outside metals each face has its own zero, its vacuum level, so a change of binding energy between faces includes that of their potentials, and spectra wouldn't show it as it stands. Members can differ in their site and coverage, and their own records have the known errors."], "members": [{"member": "MoCl₅", "note": "2p3/2 of Cl in Cl4Mo, bonded to Mo, and to Hf of the surface; the mean of 1 at 203.66 and 2 at 204.07 in r²SCAN; its own record has a doubt; its sort is unchecked against measurements", "r²SCAN": 203.93, "HSE06": 203.99, "PBEsol": 203.93}, {"member": "MoOCl₄", "note": "2p3/2 of Cl in Cl3MoO, bonded to Mo, and to Hf of the surface; the mean of 1 at 203.53 and 2 at 203.98 in r²SCAN; its own record has a doubt; its sort is unchecked against measurements", "r²SCAN": 203.83, "HSE06": 203.88, "PBEsol": 203.85}, {"member": "MoO₂Cl₂", "note": "2p3/2 of Cl in ClMoO2, bonded to Mo; its sort is unchecked against measurements", "r²SCAN": 204.4, "HSE06": 204.49, "PBEsol": 204.39}], "agreement": {"margin": 0.1, "all methods": {"on_each_member's_sign": {"agree": 3, "disagree": 0}, "on_each_pair's_order": {"agree": 2, "disagree": 0, "too_close_to_tell": 1}}, "HSE06 against r²SCAN": {"on_each_member's_sign": {"agree": 3, "disagree": 0}, "on_each_pair's_order": {"agree": 2, "disagree": 0, "too_close_to_tell": 1}, "mean_difference": 0.0667, "mean_absolute_difference_as_percent_of_the_mean_size": 0.0, "mean_absolute_difference_in_changes_between_members_as_percent_of_their_mean_size": 7.0}, "PBEsol against r²SCAN": {"on_each_member's_sign": {"agree": 3, "disagree": 0}, "on_each_pair's_order": {"agree": 2, "disagree": 0, "too_close_to_tell": 1}, "mean_difference": 0.00333, "mean_absolute_difference_as_percent_of_the_mean_size": 0.0, "mean_absolute_difference_in_changes_between_members_as_percent_of_their_mean_size": 5.3}}}, {"quantity": "shift from the substrate's own line, of a surface atom that the species has changed, in eV", "methods_and_checks": ["Plane-wave PAW DFT in VASP 6.6.1, as the difference of total energies with and without a core hole, corrected on a surface for the hole's periodic images. Each functional takes the same structure, which r²SCAN+rVV10 in our DFT code relaxed, mostly from a learned potential's proposal. Each element's binding energies are tied to one measured line, so the functionals' agreement on their size shows little, and it's their changes between members that test them. The runs have a frozen core, and on our test molecules r²SCAN's 2p shifts of Al, Si, P and S were on average 6 to 7% larger than all-electron PySCF's, by up to 0.6 eV, and some metals' were off by as large a share or more. A small shift whose initial- and final-state parts nearly cancel can be off by a larger one. A member with unlike atoms of an element gives the sort that its note names. Unless the quantity names an element, that atom can be of another element from one member to the next, as the one that binds comes first. Outside metals each face has its own zero, its vacuum level, so a change of binding energy between faces includes that of their potentials, and spectra wouldn't show it as it stands. Members can differ in their site and coverage, and their own records have the known errors."], "members": [{"member": "MoCl₅", "note": "4f7/2 of surface Hf bonded to 6 O, and to Cl of the species; its own record has a doubt; its sort is unchecked against measurements", "r²SCAN": 0.22, "HSE06": 0.26, "PBEsol": 0.16}, {"member": "MoOCl₄", "note": "4f7/2 of surface Hf bonded to 6 O, and to Cl of the species; its own record has a doubt; its sort is unchecked against measurements", "r²SCAN": 0.23, "HSE06": 0.26, "PBEsol": 0.2}, {"member": "MoO₂Cl₂", "note": "4f7/2 of surface Hf bonded to 6 O, and to O of the species; its sort is unchecked against measurements", "r²SCAN": 0.16, "HSE06": 0.17, "PBEsol": 0.15}], "agreement": {"margin": 0.1, "all methods": {"on_each_member's_sign": {"agree": 3, "disagree": 0}, "on_each_pair's_order": {"agree": 0, "disagree": 0, "too_close_to_tell": 3}}, "HSE06 against r²SCAN": {"on_each_member's_sign": {"agree": 3, "disagree": 0}, "on_each_pair's_order": {"agree": 0, "disagree": 0, "too_close_to_tell": 3}, "mean_difference": 0.0267, "mean_absolute_difference_as_percent_of_the_mean_size": 13.1, "mean_absolute_difference_in_changes_between_members_as_percent_of_their_mean_size": null}, "PBEsol against r²SCAN": {"on_each_member's_sign": {"agree": 3, "disagree": 0}, "on_each_pair's_order": {"agree": 0, "disagree": 0, "too_close_to_tell": 3}, "mean_difference": -0.0333, "mean_absolute_difference_as_percent_of_the_mean_size": 16.4, "mean_absolute_difference_in_changes_between_members_as_percent_of_their_mean_size": null}}}, {"quantity": "O 1s binding energy from the clean face's vacuum level, in eV", "methods_and_checks": ["Plane-wave PAW DFT in VASP 6.6.1, as the difference of total energies with and without a core hole, corrected on a surface for the hole's periodic images. Each functional takes the same structure, which r²SCAN+rVV10 in our DFT code relaxed, mostly from a learned potential's proposal. Each element's binding energies are tied to one measured line, so the functionals' agreement on their size shows little, and it's their changes between members that test them. The runs have a frozen core, and on our test molecules r²SCAN's 2p shifts of Al, Si, P and S were on average 6 to 7% larger than all-electron PySCF's, by up to 0.6 eV, and some metals' were off by as large a share or more. A small shift whose initial- and final-state parts nearly cancel can be off by a larger one. A member with unlike atoms of an element gives the sort that its note names. Unless the quantity names an element, that atom can be of another element from one member to the next, as the one that binds comes first. Outside metals each face has its own zero, its vacuum level, so a change of binding energy between faces includes that of their potentials, and spectra wouldn't show it as it stands. Members can differ in their site and coverage, and their own records have the known errors."], "members": [{"member": "MoOCl₄", "note": "1s of O in Cl3MoO, bonded to Mo; its own record has a doubt; its sort is unchecked against measurements. Its energy was slow to settle, probably as electrons drifted into a level that the hole pulls down, so every functional's value may include some or all of that transfer.", "HSE06": 536.24, "PBEsol": 536.13}, {"member": "MoO₂Cl₂", "note": "1s of O in ClMoO2, bonded to Mo, and to Hf of the surface; its sort is unchecked against measurements", "r²SCAN": 535.97, "HSE06": 536.03, "PBEsol": 536.04}]}]}